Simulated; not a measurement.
{"formula": "Li2SnSe3", "space_group": "Cc", "property": "barrier to an ion's migration", "of": {"ion": "Li", "charge": 1, "mechanism": "vacancy", "path": "the easiest that leads in all three directions"}, "method": {"name": "r²SCAN+rVV10 in a supercell, on paths from nudged elastic bands in the learned potential PET-MAD", "program": "The DFT code, with UPET 0.3.1 and ASE 3.30 for the paths", "known_error": "For vacancies of singly charged cations in eleven crystals in our tests, plain r²SCAN missed measured barriers by 0.1 eV on average, and at worst by 0.3 eV."}, "notes": ["The barrier is the least energy, above the lowest form of one isolated vacancy, at which the hops that were found join into one network in three directions. The energy to make the vacancy, its binding to other defects, and zero-point motion are left out.", "The supercell has 48 atoms and repeats every 10.6 Å, with the crystal's lattice held. The vacancy is made by removing Li⁺, against a uniform background charge, so no polaron goes with it.", "The potential's own figures, the neighbours at the saddle and the size corrections come from structures that the learned potential PET-MAD relaxed and DFT didn't. The potential was trained on r²SCAN, and has no notion of charge.", "Each energy has its own size correction, for the strain between the defect and its periodic copies, which the potential finds in a cell of 288 atoms.", "An element's sites are numbered in the order in which the structure lists them.", "The search follows a limited number of forms and hops, and can miss a lower path.", "Fixed settings of the search for hops, unless a run says otherwise: BFGS relaxes the defect's forms to 0.015 eV/Å or for 150 steps, whichever comes first. Each hop is first relaxed halfway along, in up to 5 of the roomiest ways past the atoms in between. Only hops that may bear on a barrier, and a few more, get a band, by one of those ways. Another way gets one only if its middle lies below that band's top, so a lower way can be missed. A band starts with 5 to 9 images between its ends, and has springs of 1 eV/Å² and the improved tangent. FIRE moves it to 0.3 eV/Å or for 25 steps, and then, with its top image climbing and looser limits for the others, to 0.04 eV/Å or for 80 steps. A band that passes a resting place is split there. A top image that hasn't settled is then moved on its own, by BFGS. A hop is given up if its ends relax to other places, if over 0.12 eV/Å is left on its top image, or if an atom jumps over 2.2 Å between images. In a larger cell BFGS relaxes each form and saddle to 0.01 eV/Å or for 110 steps, with a saddle kept from moving along its unstable mode, or along its band if none is found. It counts as lost there if its fastest atom's distance to one of its 4 nearest neighbours changes by over 0.3 Å. Any band still running 120 minutes into the search is stopped, and so is any relaxation at 180 minutes.", "Fixed settings of the denser bands in PET-MAD: up to 12 hops that still have no saddle, and may decide the easiest path or the barrier that was asked for, get such bands from two starts, and keep the lower. Those have 7 to 35 images between their ends, whatever number the run has set, and springs of 5 eV/Å². FIRE moves them whole for up to 250 steps, and only then do their top images climb, by BFGS. They are given up 220 minutes into the search, and in this potential the search's other two limits on time are 180 minutes longer than usual.", "Fixed settings of DFT's correction of a hop: it takes up to 10 quasi-Newton steps, which start from the potential's force constants and move no atom over 0.2 Å. They end once the next is predicted to change the energy by under 0.02 eV, or 0.06 after the last that is allowed, and that change is added. A saddle whose first forces reach 0.15 eV/Å (rms) is also tested by a step off it, if any step is left.", "The values leave out spin–orbit coupling.", "The remaining notes are on the crystal's structure and ground state.", "The gap in r²SCAN+rVV10 is typically 20 to 30% too narrow, by our tests."], "caution": "Some of these results are doubtful; see the notes after them.", "values": {"barrier_in_all_three_directions_eV": 0.46, "hops_calculated_in_DFT": [{"between": "Li2 and Li1", "length_Å": 4.03, "saddle_above_the_lowest_form_eV": 0.37}, {"between": "Li2 and Li1", "length_Å": 4.2, "saddle_above_the_lowest_form_eV": 0.42}, {"between": "Li2 and Li1", "length_Å": 4.01, "saddle_above_the_lowest_form_eV": 0.46}], "energy_above_the_lowest_form_eV": {"Li2": 0.0, "Li1": 0.04}, "neighbours_of_the_moving_ion": {"at_the_limiting_saddle": "3 Se at 2.40 to 2.75 Å, 1 more Se at 3.11 Å and 3 Sn at 3.58 to 3.87 Å", "nearest_other_atom_there": "Li at 3.04 Å", "nearest_Se_there_had_they_not_moved": "2.14 to 2.85 Å", "nearest_Se_when_it_is_on_its_lattice_site": "4 at 2.51 to 2.67 Å"}, "size_correction_in_the_barrier_eV": -0.01, "by_the_learned_potential_alone": {"barrier_in_all_three_directions_eV": 0.45, "energies_along_the_limiting_hop_without_size_correction_eV": [0.0, 0.1, 0.18, 0.28, 0.41, 0.46, 0.35, 0.16, 0.06], "limiting_hop_bows_by_Å": 0.9}}, "structure": {"cell": {"a": 12.522, "b": 7.21, "c": 7.826, "beta": 120.98}, "sites": [["Li", "4a", 0, 0.0658, 0], ["Li", "4a", 0.1739, 0.4123, 0.5264], ["Sn", "4a", 0.3172, 0.0852, -0.0068], ["Se", "4a", 0.1235, 0.0972, 0.3746], ["Se", "4a", 0.2921, 0.4174, 0.897], ["Se", "4a", 0.4575, 0.0797, 0.3828]], "relaxed_in": "r²SCAN+rVV10", "starting_structure": "a measured one from the Crystallography Open Database"}, "ground_state": {"method": "r²SCAN+rVV10", "program": "dft", "energy_above_hull_meV_per_atom": 0, "magnetic_order": "none"}, "notes_on_the_results": {"notes": ["As the potential relaxes it, without DFT, the vacancy is lowest at Li2. It is 0.06 eV higher at Li1.", "For the lowest vacancy, the limiting saddle, the other form and the other saddles, DFT's energy is that of a structure which the potential relaxed and DFT didn't, since DFT's forces on it were already small.", "On the potential's vacancy and saddle, r²SCAN+rVV10 found forces of 0.05 eV/Å (rms), for which the change from relaxing, under 0.02 eV, was only estimated.", "Of 8 candidate hops, the potential has a finished band for 7. With no correction for the cell's size, it has the limiting hop's top at 0.46 eV. The lowest hops that this calculation left to the potential are one from Li2 to Li1, of 4.30 Å, with its top at 0.46 eV; one from Li1 to Li1, of 4.03 Å in the bc plane, at 0.58 eV; one from Li2 to Li2, of 4.11 Å in the bc plane, at 0.60 eV. Those with no finished band include one from Li2 to Li1, of 4.33 Å, whose roughly relaxed middle lies at 0.88 eV.", "The easiest path, which crosses the crystal along ⟨110⟩, or along a like direction in a separate row, takes 0.42 eV, by a calculation that rests partly on structures which only the potential relaxed.", "To the potential this lattice is squeezed, with a mean pressure of 0.7 GPa, which can shift its own values.", "In the supercell the potential has 0.43 eV for the saddle that limits its own easiest path, and on the same structures, with no atom moved, a second potential, PET-OMat, has 0.41 eV."]}, "run_times": {"this_property": ["The learned potential PET-MAD, relaxations and nudged elastic bands for a vacancy's hops, then single points of the smaller cell in PET-OMat (47 atoms, at least 7 paths, minima and saddles relaxed again with 287 atoms): 3.8 min on 16 vCPUs (AMD EPYC).", "The learned potential PET-MAD, finite-difference Hessian to precondition DFT's steps, 5 runs (47 atoms): 22 to 25 s each on 4 vCPUs (Intel Xeon), summing to 2.0 min.", "r²SCAN+rVV10 single point, 5 runs (47 atoms, 1 k-point, charged cell): 17 to 64 s each on 4 vCPUs, summing to 2.3 min.", "Together these used 78 vCPU-minutes."]}}